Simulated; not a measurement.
{"formula": "Hf3Ni4Si2", "space_group": "P-62m", "property": "optical response and colour of a metal", "method": {"name": "r²SCAN", "program": "dft", "known_error": "In our tests on 21 metals, its reflectance near 633 nm missed the measured one by 4 percentage points in the median, but by 19 to 28 in copper, TiN and AuAl₂, and in an earlier test by 38 in VN."}, "notes": ["The spectrum is that of independent particles, without local fields or spin–orbit coupling. The free electrons' damping isn't calculated, but taken as 0.1 eV. The transitions between bands are smeared by 0.1 eV, and their lifetimes, which would smooth peaks and dips, are left out.", "A reflectance is a flat surface's at normal incidence, and the colour is that of its mirror reflection in daylight. They and ε are means over polarisations. The film is free-standing and has that mean ε, and the sunlight is AM1.5G. The sphere is far smaller than the wavelength, and a value for a range is a mean over photon energy. The dip is the lowest clear local minimum from 390 to 750 nm, and its place is only rough.", "The lowest plasmon is taken as the first energy at which ε₁ rises through zero with an ε₂ under 2, or under 5 if that zero is sharp. The strongest peak of energy loss can lie far higher. Over 8 eV ε₁ often grazes zero, so the plasmon can be many eV wide, and another zero could have counted. Its energy hasn't been tested against measurement."], "values": {"unscreened_plasma_energy_of_free_electrons_eV": 3.38, "least_unscreened_plasma_energy_over_polarisations_eV": 2.33, "polarisation_of_plasmon_and_onset": "along c", "lowest_plasmon_eV": 16.88, "interband_onset_eV": null, "reflectance_percent": {"450 nm": 49, "550 nm": 57, "633 nm": 53, "650 nm": 53}, "permittivity_at_633_nm": {"ε1": 8.5, "ε2": 26}, "dip_in_reflectance": {"wavelength_nm": 420, "reflectance_percent": 43}, "interband_ε2": {"0.5 eV": 33, "0.75 eV": 26, "1 eV": 25, "1.25 eV": 24, "1.5 eV": 25, "2 eV": 26, "3 eV": 13, "5 eV": 9.3}, "colour_CIELAB": {"L*": 80, "a*": -6, "b*": 6, "C*": 9}, "sunlight_absorbed_by_an_opaque_piece_percent": 45, "daylight_through_a_10_nm_film_percent": 17, "width_of_hyperbolic_range_eV": 0.0, "absorption_of_a_small_sphere_in_water_um2_per_um3": {"400 to 700 nm": 14, "700 to 1350 nm": 4.8}, "mean_interband_ε2_from_800_to_2500_nm": 25}, "structure": {"cell": {"a": 6.262, "c": 3.8}, "sites": [["Hf", "3f", 0.3948, 0, 0], ["Ni", "1a", 0, 0, 0], ["Ni", "3g", 0.7543, 0, 0.5], ["Si", "2d", "1/3", "2/3", 0.5]], "relaxed_in": "r²SCAN", "starting_structure": "a calculated one from the Alexandria database"}, "ground_state": {"method": "r²SCAN", "program": "dft", "energy_above_hull_meV_per_atom": 77, "magnetic_order": "none"}, "notes_on_the_results": {"notes": ["The free electrons' plasma energy is 3.38 eV (2.3 across c and 4.8 along c). The plasmon is given for light polarised along c, where the crystal conducts best. That polarisation's ε₁ first rises through zero at 1.77 eV, but with an ε₂ of 15 that is too damped to count as a plasmon. The lowest zero that is sharp, or has little loss, is the plasmon at 16.88 eV.", "For light polarised along c, the ε₂ of the transitions between bands is already over 1 at 0.3 eV, the lowest energy that is looked at, so no onset is given. A clear window, in which it stays under 1 just above the plasmon, is looked for only where the plasmon lies under 5 eV.", "At 633 nm, by axis, ε is 11 + 32i across c and 2.9 + 14i along c. Depending on the polarisation, it reflects 57% across c and 45% along c, a contrast of 12 points.", "The absorption of a small sphere of it in water has no strong, clear peak between 0.5 and 5 eV, but rises to 52 μm² per μm³ by 5 eV. The sphere's plasmon needs ε₁ near −3.5 and a small ε₂.", "From 0.59 eV to 1.77 eV, ε₁ is negative for one polarisation and positive for another, and that is the widest of several such stretches. But to count as hyperbolic it has to be larger in size than ε₂ in both, and no such range is 0.05 eV wide. Within that stretch it comes nearest at 0.90 eV, where ε is 19 + 25i across c and −20 + 26i along c."]}, "run_times": {"this_property": ["r²SCAN single point with independent-particle optics (9 atoms, 588 k-points, 157 bands, k·p interpolation between the k-points): 2.2 min on 4 vCPUs (AMD EPYC)."]}}